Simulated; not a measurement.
{"formula": "Fe2Ir", "space_group": "Cmcm", "property": "magnetic moments under pressure", "method": {"name": "r²SCAN, from cells of slightly less and more volume with the shape and atoms relaxed, at 0 K", "program": "dft", "known_error": "In our tests of r²SCAN on three strongly magnetic metals, the net moment's fall with pressure was within 12% of the measured one in two of them, but three times too small in YFe₂, and in 29 crystals whose d ln m/d ln V was 1 or more, another meta-GGA found no magnetic order in half, and typically differed by a factor of two in the rest."}, "notes": ["The values leave out spin–orbit coupling.", "The remaining notes are on the crystal's structure and ground state.", "r²SCAN puts the magnetic metals Cr, Fe and Co too low in energy beside many of their compounds, so one that has been made can seem unstable, most of all where that element is among its competing phases.", "The magnetic orders were compared without spin–orbit coupling, which is strong on Ir, and can change which is lowest.", "r²SCAN can give a metal moments that are too large, or that the real one lacks, and can choose the wrong order."], "caution": "The crystal's structure or ground state is in some doubt; see the notes after the results.", "values": {"log_moment_slope_with_log_volume": 0.41, "hydrostatic_bulk_modulus_GPa": 223}, "structure": {"cell": {"a": 2.935, "b": 12.647, "c": 4.215}, "sites": [["Fe", "4c", 0, 0.0874, 0.25], ["Fe", "4c", 0, 0.7486, 0.25], ["Ir", "4c", 0, 0.4161, 0.25]], "relaxed_in": "r²SCAN", "starting_structure": "a calculated one from the Alexandria database"}, "ground_state": {"method": "r²SCAN", "program": "dft", "energy_above_hull_meV_per_atom": 20, "magnetic_order": "ferromagnetic"}, "notes_on_the_results": {"notes": ["With 2% less and more volume (steps of 0.02 in ln V), and the shape and atoms relaxed, in the same magnetic order, the pressure changes by +4.67 and −4.26 GPa, which is a bulk modulus of 223 GPa. Each 1% of volume changes a by 0.28%, b by 0.39% and c by 0.33%.", "The integral of the spin density's size, which is 2.51 μB per atom, changes by −0.84% when squeezed and by +0.80% when stretched, so d ln m/d ln V is 0.41. The net moment changes by −0.045 and +0.042 μB per formula unit.", "The remaining notes are on the crystal's structure and ground state.", "The crystal's relaxation moved far from the starting structure."]}, "run_times": {"this_property": ["r²SCAN relaxation in a fixed cell, 6 runs (6 atoms, 1,120 k-points, spin-polarised): from 13 s (1 step) to 28 s (4 steps) on 16 vCPUs (AMD EPYC), summing to 1.9 min."]}}